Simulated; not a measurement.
{"material": "amorphous Al₆₅Na₃₅ oxide", "nominal_atomic_percent": {"Al": 30.23, "Na": 16.28, "O": 53.49}, "how_its_cells_were_made": "The learned potential PET-MAD-S 1.6 cooled 6 melts of about 100 atoms (starting temperature 3400 to 3700 K) at 75 to 81 K/ps, with its pressure corrected to DFT's, to 45% of their starting temperature, and then to 300 K in a few ps. VASP, in r²SCAN+rVV10 without spin, then relaxed each glass's atoms and volume at 0 K. Springs kept the hot anions from pairing. So fast a quench leaves more disorder than a real glass has, and the composition may really crystallise or unmix.", "cell": "Number 2 of 6. One cell's values scatter about the glass's.", "atoms_in_the_cell": {"Al": 30, "Na": 16, "O": 53}, "structure": {"method": "A learned potential's quench, last relaxed in r²SCAN+rVV10 by our DFT code.", "cubic_cell_side_angstrom": 10.804, "positions_angstrom": {"Al": [[6.27, 6.44, 6.31], [2.32, 6.05, 10.48], [3.05, 3.31, 9.33], [8.62, 5.22, 2.03], [6.6, 2.95, 5.84], [1.2, 2.62, 6.92], [6.17, 4.9, 3.83], [1.27, 5.71, 6.15], [4.91, 2.23, 0.09], [9.49, 1.49, 5.95], [0.98, 1.86, 3.8], [5.19, 0.07, 5.21], [1.29, 8.64, 7.53], [3.7, 6.4, 4.43], [8.56, 2.54, 3.66], [6.52, 3.27, 8.95], [1.8, 3.58, 1.12], [7.17, 10.3, 2.48], [7.18, 0.45, 7.47], [2.01, 10.73, 5.07], [5.5, 7.13, 9.47], [10.57, 7.99, 10.0], [5.13, 10.08, 10.67], [6.01, 1.75, 3.18], [9.53, 3.06, 0.78], [7.65, 0.84, 10.59], [3.15, 8.54, 9.94], [0.96, 8.05, 4.51], [9.6, 8.21, 2.07], [8.11, 5.64, 9.9]], "Na": [[1.96, 8.6, 1.9], [3.08, 0.67, 1.64], [3.43, 3.4, 4.28], [10.18, 0.31, 9.03], [4.41, 8.64, 6.97], [9.01, 5.0, 6.72], [0.89, 5.53, 3.0], [7.71, 9.19, 5.27], [0.0, 4.57, 9.05], [3.74, 0.45, 7.96], [5.99, 7.71, 2.98], [3.54, 5.62, 7.64], [8.53, 8.35, 7.99], [8.97, 6.87, 4.37], [4.8, 5.29, 1.01], [10.33, 0.01, 2.08]], "O": [[4.96, 2.01, 1.85], [8.46, 0.19, 6.31], [9.16, 1.38, 0.47], [4.67, 0.77, 9.99], [6.22, 4.69, 5.66], [3.87, 6.83, 10.15], [7.71, 4.5, 8.61], [8.35, 2.83, 5.47], [6.73, 2.35, 10.46], [1.5, 7.62, 10.42], [1.68, 6.97, 7.28], [7.86, 7.08, 6.23], [0.32, 3.37, 0.23], [10.08, 1.63, 4.21], [2.83, 5.26, 5.44], [1.13, 9.35, 5.81], [7.73, 1.1, 2.94], [4.83, 3.59, 9.48], [1.62, 3.08, 2.79], [5.97, 10.31, 6.65], [7.35, 5.86, 3.04], [2.54, 2.38, 7.99], [8.08, 8.87, 2.8], [3.03, 2.68, 0.2], [9.99, 8.95, 0.55], [9.77, 6.48, 2.09], [1.62, 0.26, 3.36], [5.46, 1.85, 4.95], [7.81, 0.09, 9.04], [8.52, 4.51, 0.41], [0.54, 4.25, 6.75], [10.79, 8.73, 3.24], [3.62, 9.45, 0.6], [6.56, 2.21, 7.48], [2.3, 5.26, 1.21], [5.23, 8.86, 9.45], [9.53, 6.61, 9.54], [6.83, 3.32, 3.47], [1.74, 1.76, 5.41], [0.22, 6.53, 5.01], [4.59, 5.33, 3.28], [5.76, 10.47, 3.56], [2.67, 9.28, 8.43], [5.14, 7.18, 5.14], [10.67, 8.94, 8.51], [6.66, 10.45, 0.79], [6.7, 6.47, 10.51], [10.56, 1.71, 7.28], [9.36, 3.63, 2.54], [3.59, 10.45, 5.58], [2.53, 7.57, 3.84], [5.48, 6.6, 7.83], [2.2, 4.82, 9.28]]}}, "density": {"method": "The volume that VASP's r²SCAN+rVV10 gave after the learned potential's quench.", "known_error": "It was 4% from the measured density (root mean square) in 45 oxide glasses and dense films.", "g_per_cm3": 2.67}, "thermal_conductivity": {"method": "Calculated by the harmonic theory of Allen and Feldman, in r²SCAN+rVV10 without spin, by our plane-wave PAW DFT code. That relaxed the cell's atoms again at its volume, to 0.003 eV/Å, and found its force constants by perturbation theory, at 500 eV and Γ. They were interpolated to 4×4×4 wavevectors, with the long-ranged forces of the Born charges. A mode's diffusivity sums its couplings to the others by the heat flux, and we gave that sum's delta function a Gaussian's standard deviation of 1.2 meV, which is four spacings of the lower half of the modes. The modes have Bose–Einstein statistics, and the structure is frozen at every temperature. Anharmonicity, the long free paths of sound waves, any electrons' heat and a film's interfaces are left out.", "known_error": "It usually reads low, and it failed its check on films. For about 55 bulk oxide glasses at room temperature, it gave a median 0.8 of the measured value, and 0.65 to 1.1 for eight in ten. About a quarter of those were measured as diffusivities, which we multiplied by our own heat capacities. For 19 oxide and nitride films the median was 0.8 too, but that range was 0.5 to 1.6, and it predicted the changes between one laboratory's films no better than assuming none. In–Zn and In–Ga–Zn oxides read 0.45 to 0.75, and no oxide of Hf or Zr could be checked. Other temperatures are nearly unchecked, and the cold values can be much lower still, as Si₃N₄'s was at 100 K.", "at_300_k_w_per_m_k": 1.06, "along_x_y_and_z_at_300_k_w_per_m_k": [1.09, 1.02, 1.08], "by_temperature_w_per_m_k": {"100 K": 0.513, "150 K": 0.732, "200 K": 0.882, "250 K": 0.988, "300 K": 1.06, "400 K": 1.16, "500 K": 1.22, "600 K": 1.25}}, "dielectric_response": {"method": "Perturbation theory in r²SCAN+rVV10 by our DFT code, on a shifted 2×2×2 mesh, with the ions' part from the harmonic modes at Γ. One soft mode can dominate that part in a cell.", "known_error": "These weren't themselves checked against measurements. In 356 oxide cells both constants were a median 2% above those of a method in VASP, whose static constant erred by about 25% against measured oxides. That one was 1.6 to 1.8 times too high for five of nine films with much La or Zr, and only 0.4 to 0.6 of the four highest measured constants, those of Nb₂O₅, SrTa₂O₆, LaLuO₃ and a bismuth borate.", "electronic_dielectric_constant": 2.49, "static_dielectric_constant": 7.1, "mean_born_charges_e": {"Al": 2.47, "Na": 1.07, "O": -1.72}}, "run_times": ["r²SCAN+rVV10 relaxation, perturbation theory with a field and Allen–Feldman sums in our DFT code (99 atoms): 381 s on 16 vCPUs (AMD EPYC)."]}